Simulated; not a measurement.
{"material": "amorphous SiO₂/largely crystalline HfO₂ with an oxide layer of 50% Ce and 50% Sn", "family": "dipole layers between amorphous silica and largely crystalline hafnia", "design": {"dopant": "Sn", "codopant": "Ce", "share": 50}, "added_cations_1e14_per_cm2": {"Ce": 3.63, "Sn": 3.63}, "method": "Learned potentials made this structure. NEP89 quenched the two films, and PET-MAD relaxed them, and then, with every mass set to 25 u, melted the middle of the stack at 5000 K, held it at 3200 K for 4.5 ps, cooled it to 1400 K in 9 ps and then to 100 K, and relaxed it. r²SCAN at 500 eV (PAW, Γ point, dipole correction) then relaxed it for up to 12 steps, towards 0.12 eV/Å. Atoms tagged 0 stayed where the potentials put them, and those tagged 2 moved as one body. The undoped stacks' and crystalline oxides' values were calculated beforehand in the DFT code, with the same PAW files. A threshold shift is the vacuum step of a blank, which is the same stack with a layer of HfO₂, less this stack's.", "check_against_measurements": "This method missed its check: for six elements, differences between mean shifts were 0.32 V off, where 0.25 was allowed and predicting no change gives 0.44. That supports a large change's direction, and not its size. The other quantities are unchecked. No measured shift was compared for Ce. No measured shift was compared for Sn.", "limits": "There is no silicon channel, gate metal or fixed charge, and the layer was put at the interface by hand. The potentials have no explicit long-range electrostatics. PET-MAD's energies favour large dipoles more than r²SCAN's do, so it probably exaggerates differences between layers. The slab's free faces can set its gap. The melt's height is fixed by an assumed volume for each oxide, which the added thickness mostly repeats.", "note": "This is one small glass. Its step scatters from glass to glass by 0.6 to 1.2 V, depending on the layer, so only the mean of many is a prediction. A state's shares are as the DFT code divides it among the atoms, and another division would give other shares.", "zero_of_the_shifts": "The blank only adds HfO₂ to HfO₂, which should shift nothing, yet its vacuum step lies 0.26 ± 0.05 V from that of the stack with no layer, for an unknown cause. So the zero of these shifts is unsure by about that much, and those from the blank were mostly more negative than the measured ones.", "threshold_shift_of_all_cells_V": {"mean": -0.331, "standard_error": 0.055, "cells": 119, "mean_from_the_stack_with_no_layer": -0.073}, "r2SCAN": {"vacuum_step_hafnia_less_silica_eV": -1.677, "slab_gap_eV": 1.448, "highest_filled_state_shares": {"O": 0.94, "Si": 0.0, "Hf": 0.05, "Sn": 0.0, "Ce": 0.0}, "lowest_empty_state_shares": {"O": 0.05, "Si": 0.0, "Hf": 0.0, "Sn": 0.0, "Ce": 0.95}, "threshold_shift_V": 0.084, "largest_force_left_eV_per_angstrom": 0.03, "dopants": {"Ce": {"effective_coordination_number": 5.08, "oxygen_bond_angstrom": 2.231, "share_of_its_oxygens_on_Si": 0.28, "share_of_its_oxygens_on_Hf": 0.5}, "Sn": {"effective_coordination_number": 4.74, "oxygen_bond_angstrom": 2.015, "share_of_its_oxygens_on_Si": 0.29, "share_of_its_oxygens_on_Hf": 0.53}}, "Si_O_Si_bridges": 42, "oxygens_on_one_Si": 12, "O_O_bonds": 0}, "structure_from_the_learned_potentials": {"cell_angstrom": [10.5, 10.5, 30.0], "elements": "O O O Si O O Si O O Si Si Si O O Si Si O Si O Si O Si Si Si O O Si O Si O O O Si Si O O Si O O Si O O Si O O O O O O O O O O Si O Si Si O O Si O O O O O O O O Si O O O O O O O Hf Hf Hf Hf Hf Hf O Hf O Hf O O O O Hf O Hf O O O Hf O O Hf O O O O O O Hf Hf O O O O Hf Hf O O O O O O O O O O Hf O O O O O Hf Hf Hf Hf O Hf O Hf O O O O O Hf O O O Sn Sn O O O O O Sn Ce O O Ce O Sn O O O O Ce O Ce", "tags": "100100001000001110111101111100100010100001000010111100110001100001110101211222212111111212221122221122111111212121212111212221212211222212121221111111111111111111111111", "positions_angstrom": [[9.17, 10.221, 13.772], [1.394, 6.51, 7.697], [8.62, 4.161, 5.44], [0.389, 6.176, 11.089], [8.257, 10.079, 8.98], [5.277, 7.773, 5.912], [3.845, 8.242, 6.48], [9.301, 0.424, 6.878], [4.74, 8.284, 10.469], [4.896, 7.31, 9.19], [1.675, 0.043, 9.066], [8.517, 4.153, 8.568], [9.757, 8.275, 7.611], [2.667, 0.768, 8.028], [7.403, 0.551, 10.06], [8.153, 5.699, 11.369], [5.151, 3.185, 12.432], [6.628, 7.547, 6.766], [4.2, 5.983, 9.84], [2.508, 0.356, 12.14], [4.098, 2.278, 10.197], [5.171, 9.352, 11.576], [4.367, 3.67, 6.483], [1.581, 2.254, 17.728], [8.377, 0.669, 11.352], [0.352, 4.597, 11.419], [5.866, 6.796, 12.815], [9.45, 6.599, 11.835], [2.022, 5.938, 6.315], [6.277, 7.185, 8.333], [6.17, 10.242, 10.732], [3.202, 4.806, 6.348], [3.911, 0.792, 7.018], [8.727, 9.536, 7.529], [6.667, 1.999, 9.653], [3.847, 7.892, 8.084], [8.187, 0.726, 12.971], [3.892, 2.138, 6.06], [4.679, 3.568, 8.072], [0.535, 7.675, 8.418], [0.061, 2.708, 6.609], [5.792, 8.499, 12.917], [7.195, 4.681, 6.11], [7.486, 8.92, 6.698], [1.434, 8.998, 8.662], [0.747, 5.16, 5.598], [7.27, 8.568, 15.441], [3.81, 9.864, 6.237], [0.021, 6.931, 9.716], [6.799, 6.594, 11.479], [9.486, 8.271, 16.784], [4.342, 6.365, 12.483], [7.202, 4.192, 7.648], [10.064, 4.243, 6.26], [10.1, 5.545, 17.477], [3.376, 5.893, 11.264], [5.148, 2.332, 9.001], [7.341, 6.294, 6.049], [0.371, 0.977, 8.864], [3.776, 2.941, 11.637], [2.108, 0.075, 10.597], [2.702, 7.331, 5.725], [9.688, 4.899, 7.711], [8.979, 2.593, 8.685], [5.714, 4.137, 5.632], [1.942, 6.678, 11.376], [3.03, 4.342, 11.457], [8.256, 4.994, 9.912], [9.943, 1.676, 7.733], [1.436, 10.361, 13.188], [5.21, 1.019, 8.014], [3.971, 10.118, 12.303], [10.04, 0.903, 24.56], [2.993, 7.277, 20.568], [3.413, 5.25, 17.142], [1.291, 3.296, 22.544], [3.043, 4.714, 23.025], [1.29, 2.051, 24.132], [8.296, 7.296, 24.135], [8.599, 3.164, 17.093], [6.542, 4.715, 23.025], [6.012, 0.557, 18.596], [2.993, 1.938, 20.859], [8.41, 8.846, 20.292], [6.194, 1.592, 20.463], [2.802, 9.951, 17.031], [6.583, 4.312, 20.895], [8.302, 8.545, 22.553], [10.409, 8.036, 19.616], [1.292, 5.824, 22.745], [10.043, 9.96, 23.038], [1.294, 8.545, 22.552], [1.404, 0.918, 20.538], [8.654, 4.056, 19.098], [10.046, 8.592, 24.514], [3.042, 8.594, 24.508], [8.292, 2.049, 24.13], [3.04, 3.346, 24.5], [4.466, 9.696, 18.621], [4.589, 2.998, 20.432], [10.041, 3.345, 24.505], [4.791, 0.575, 22.741], [2.893, 9.859, 20.949], [8.531, 2.252, 13.351], [6.45, 9.457, 20.788], [10.339, 5.292, 20.93], [3.555, 5.747, 19.117], [0.224, 4.339, 19.157], [4.794, 5.828, 22.737], [7.525, 1.986, 18.238], [6.539, 3.345, 24.496], [3.358, 4.655, 20.845], [3.04, 9.962, 23.034], [6.866, 5.507, 19.246], [3.047, 6.151, 24.553], [7.306, 5.186, 17.292], [8.294, 0.572, 22.746], [9.986, 10.186, 20.964], [0.059, 2.824, 17.485], [7.957, 7.024, 19.828], [3.041, 0.905, 24.556], [4.592, 1.947, 18.409], [1.29, 0.573, 22.747], [4.789, 3.302, 22.542], [6.541, 9.963, 23.034], [3.994, 9.697, 15.476], [6.543, 6.152, 24.552], [2.649, 2.128, 16.519], [8.298, 3.296, 22.544], [8.294, 5.825, 22.741], [0.429, 7.353, 17.775], [4.504, 8.655, 20.367], [4.79, 2.051, 24.126], [4.795, 7.298, 24.131], [10.042, 6.15, 24.557], [10.043, 4.711, 23.03], [6.395, 0.228, 16.58], [1.294, 7.297, 24.136], [2.225, 8.166, 17.559], [6.544, 8.594, 24.505], [5.068, 4.322, 18.852], [4.793, 8.55, 22.549], [6.539, 0.905, 24.554], [1.061, 6.986, 20.885], [10.438, 2.401, 20.221], [1.465, 6.013, 19.116], [5.532, 3.149, 15.667], [5.805, 9.775, 14.835], [8.33, 9.911, 16.622], [1.648, 0.776, 18.494], [2.764, 1.94, 12.376], [9.14, 1.138, 16.096], [0.595, 2.57, 14.362], [1.136, 10.22, 16.062], [4.188, 3.443, 17.053], [10.076, 4.062, 13.428], [6.448, 6.049, 14.104], [9.889, 6.001, 14.552], [8.212, 2.355, 20.456], [2.074, 3.444, 18.726], [0.25, 0.649, 14.606], [8.39, 3.979, 15.27], [8.032, 4.526, 12.467], [5.232, 6.91, 19.391], [7.933, 9.881, 18.63], [6.598, 3.428, 13.907], [6.622, 0.579, 13.543], [8.296, 6.332, 15.689]]}, "structure_after_r2SCAN": {"cell_angstrom": [10.5, 10.5, 30.0], "elements": "O O O Si O O Si O O Si Si Si O O Si Si O Si O Si O Si Si Si O O Si O Si O O O Si Si O O Si O O Si O O Si O O O O O O O O O O Si O Si Si O O Si O O O O O O O O Si O O O O O O O Hf Hf Hf Hf Hf Hf O Hf O Hf O O O O Hf O Hf O O O Hf O O Hf O O O O O O Hf Hf O O O O Hf Hf O O O O O O O O O O Hf O O O O O Hf Hf Hf Hf O Hf O Hf O O O O O Hf O O O Sn Sn O O O O O Sn Ce O O Ce O Sn O O O O Ce O Ce", "tags": "100100001000001110111101111100100010100001000010111100110001100001110101211222212111111212221122221122111111212121212111212221212211222212121221111111111111111111111111", "positions_angstrom": [[9.398, 10.174, 13.699], [1.394, 6.51, 7.697], [8.62, 4.161, 5.44], [0.458, 6.187, 11.094], [8.257, 10.079, 8.98], [5.277, 7.773, 5.912], [3.845, 8.242, 6.48], [9.301, 0.424, 6.878], [4.827, 8.295, 10.458], [4.896, 7.31, 9.19], [1.675, 0.043, 9.066], [8.517, 4.153, 8.568], [9.757, 8.275, 7.611], [2.667, 0.768, 8.028], [7.454, 0.574, 10.054], [8.25, 5.663, 11.391], [5.267, 3.157, 12.48], [6.628, 7.547, 6.766], [4.218, 5.992, 9.885], [2.627, 0.33, 12.11], [4.133, 2.323, 10.225], [5.278, 9.329, 11.581], [4.367, 3.67, 6.483], [1.964, 2.167, 17.661], [8.5, 0.696, 11.293], [0.428, 4.592, 11.319], [5.974, 6.774, 12.842], [9.525, 6.593, 11.85], [2.022, 5.938, 6.315], [6.277, 7.185, 8.333], [6.275, 10.246, 10.78], [3.202, 4.806, 6.348], [3.911, 0.792, 7.018], [8.727, 9.536, 7.529], [6.674, 1.998, 9.652], [3.847, 7.892, 8.084], [8.421, 0.693, 12.918], [3.892, 2.138, 6.06], [4.679, 3.568, 8.072], [0.535, 7.675, 8.418], [0.061, 2.708, 6.609], [5.934, 8.484, 12.912], [7.195, 4.681, 6.11], [7.486, 8.92, 6.698], [1.434, 8.998, 8.662], [0.747, 5.16, 5.598], [7.599, 8.505, 15.365], [3.81, 9.864, 6.237], [0.07, 6.949, 9.738], [6.876, 6.527, 11.502], [9.809, 8.158, 16.715], [4.431, 6.4, 12.528], [7.202, 4.192, 7.648], [10.064, 4.243, 6.26], [10.5, 5.458, 17.416], [3.44, 5.899, 11.336], [5.148, 2.332, 9.001], [7.341, 6.294, 6.049], [0.371, 0.977, 8.864], [3.881, 2.94, 11.699], [2.173, 0.09, 10.579], [2.702, 7.331, 5.725], [9.688, 4.899, 7.711], [8.979, 2.593, 8.685], [5.714, 4.137, 5.632], [2.0, 6.676, 11.44], [3.122, 4.35, 11.6], [8.288, 4.971, 9.927], [9.943, 1.676, 7.733], [1.577, 10.276, 13.15], [5.21, 1.019, 8.014], [4.082, 10.106, 12.281], [10.474, 0.851, 24.5], [3.399, 7.242, 20.476], [3.82, 5.178, 17.078], [1.725, 3.244, 22.484], [3.477, 4.662, 22.966], [1.724, 1.999, 24.072], [8.73, 7.244, 24.075], [8.976, 3.092, 17.021], [6.976, 4.663, 22.965], [6.403, 0.485, 18.585], [3.424, 1.893, 20.821], [8.842, 8.786, 20.237], [6.627, 1.547, 20.435], [3.142, 9.871, 16.98], [7.018, 4.264, 20.836], [8.736, 8.493, 22.493], [10.798, 7.96, 19.562], [1.726, 5.772, 22.685], [10.477, 9.908, 22.978], [1.728, 8.494, 22.492], [1.84, 0.873, 20.499], [9.061, 3.994, 19.022], [10.48, 8.54, 24.455], [3.476, 8.542, 24.448], [8.726, 1.997, 24.07], [3.474, 3.294, 24.44], [4.846, 9.635, 18.565], [5.012, 2.955, 20.386], [10.475, 3.293, 24.446], [5.225, 0.524, 22.682], [3.321, 9.814, 20.892], [8.805, 2.203, 13.31], [6.866, 9.426, 20.701], [10.763, 5.222, 20.867], [3.957, 5.709, 19.042], [0.628, 4.279, 19.086], [5.228, 5.776, 22.677], [7.898, 1.937, 18.194], [6.973, 3.293, 24.436], [3.782, 4.616, 20.777], [3.474, 9.91, 22.974], [7.266, 5.456, 19.187], [3.481, 6.099, 24.494], [7.688, 5.149, 17.242], [8.728, 0.52, 22.686], [10.414, 10.132, 20.906], [0.437, 2.72, 17.435], [8.351, 6.974, 19.771], [3.475, 0.854, 24.496], [4.99, 1.88, 18.4], [1.724, 0.522, 22.687], [5.223, 3.25, 22.482], [6.975, 9.911, 22.974], [4.325, 9.628, 15.432], [6.977, 6.1, 24.493], [3.051, 2.048, 16.469], [8.732, 3.244, 22.484], [8.728, 5.773, 22.682], [0.786, 7.268, 17.704], [4.923, 8.596, 20.304], [5.224, 1.999, 24.066], [5.229, 7.246, 24.072], [10.476, 6.098, 24.498], [10.477, 4.659, 22.97], [6.747, 0.134, 16.561], [1.728, 7.245, 24.076], [2.581, 8.079, 17.48], [6.978, 8.542, 24.446], [5.47, 4.269, 18.796], [5.227, 8.498, 22.49], [6.973, 0.853, 24.494], [1.481, 6.928, 20.82], [10.854, 2.351, 20.181], [1.866, 5.954, 19.051], [5.927, 3.03, 15.702], [6.13, 9.725, 14.811], [8.66, 9.804, 16.579], [2.057, 0.708, 18.454], [2.872, 1.908, 12.405], [9.455, 1.041, 16.063], [0.834, 2.501, 14.391], [1.465, 10.181, 16.03], [4.558, 3.36, 17.047], [10.337, 3.974, 13.369], [6.601, 6.045, 14.118], [10.21, 5.896, 14.492], [8.637, 2.314, 20.394], [2.468, 3.364, 18.653], [0.485, 0.576, 14.597], [8.68, 3.912, 15.213], [8.204, 4.489, 12.489], [5.645, 6.858, 19.323], [8.344, 9.821, 18.582], [6.843, 3.335, 13.867], [6.869, 0.572, 13.532], [8.579, 6.276, 15.584]]}, "run_times": ["melt and quench of 2 cells with the learned potential PET-MAD, 64 runs (168 atoms): 2,200 to 5,643 s each on 4 vCPUs (AMD EPYC, Intel Xeon).", "r²SCAN relaxation, 127 runs (168 atoms): 482 to 7,716 s each on 16 vCPUs (AMD EPYC, Intel Xeon).", "HSE06 single point, 4 runs (168 atoms): 494 to 1,278 s each on 16 vCPUs (AMD EPYC, Intel Xeon)."]}